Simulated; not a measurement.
{"formula": "Ho2Si4CN6", "space_group": "P2_1/c", "property": "point defect", "of": {"defect": "C on N's site", "site": ["N", "4e", 0.4598, 0.7126, 0.9902]}, "method": {"name": "HSE06 supercell at one k-point, with the atoms held where r²SCAN left them after a search in PBEsol, and corrected for its size", "program": "VASP 6.6.1, with our DFT code for the band gap and the permittivities, and pydefect 0.10.1 for the correction"}, "notes": ["Only the nearest neighbours are listed, so longer bonds may be left out.", "The remaining notes are on the crystal's structure and ground state.", "Ho is calculated as trivalent, with its 4f electrons held in the core, so their moment and levels are left out. Its PAW file is pslibrary's, regenerated with an added f projector that was set by agreement with VASP.", "The gap in r²SCAN is usually too narrow, but the 4f levels that are left out, above all Pr's and Tb's, can really lie inside a wide gap, and make the real one narrower still."], "caution": "Some of these results are doubtful; see the notes after them.", "values": {"host_band_gap_eV": 4.42, "stable_charges": [1, 0, -1], "transition_levels": [{"charges": "+1/0", "above_valence_band_eV": 0.3, "below_conduction_band_eV": 4.12}, {"charges": "0/-1", "above_valence_band_eV": 1.49, "below_conduction_band_eV": 2.93}]}, "structure": {"cell": {"a": 5.901, "b": 9.9, "c": 11.839, "beta": 119.6}, "sites": [["Ho", "4e", 0.1552, 0.0877, 0.4175], ["Ho", "4e", 0.1707, 0.0669, 0.9057], ["Si", "4e", 0.1786, 0.2269, 0.6589], ["Si", "4e", 0.2974, 0.7046, 0.8234], ["Si", "4e", 0.3354, 0.7124, 0.5792], ["Si", "4e", 0.4957, 0.521, 0.2502], ["C", "4e", 0.475, 0.7089, 0.247], ["N", "4e", 0.0056, 0.2099, 0.0014], ["N", "4e", 0.021, 0.2388, 0.2466], ["N", "4e", 0.2023, 0.0532, 0.6362], ["N", "4e", 0.2561, 0.5348, 0.7769], ["N", "4e", 0.4409, 0.5445, 0.6009], ["N", "4e", 0.4598, 0.7126, 0.9902]], "relaxed_in": "r²SCAN", "starting_structure": "a calculated one from the Materials Project"}, "ground_state": {"method": "r²SCAN", "program": "our DFT code", "energy_above_hull_meV_per_atom": 0, "magnetic_order_without_4f_moments": "none"}, "notes_on_the_results": {"notes": ["Charges from +1 to −1 were calculated, in a supercell of 104 atoms whose images lie 11.5 Å apart. There, at one mean-value k-point, away from Γ, VASP relaxed twelve defect structures with PBEsol, and then, with r²SCAN, the best at each charge that the defect held. A relaxation stops, often at its first step in the second functional, once it is predicted to gain under 4 meV more in the first or 8 meV in the second, and that gain is counted. One that runs out of steps may have up to 50 meV left. The size correction (after Kumagai and Oba) uses a static permittivity of 14.0 to 18.9 by axis. Of three sites it is on the one that is lowest at a charge of −1, by 0.06 and 0.33 eV in PBEsol. Its other charges were started only there, and on another site its levels may differ. Of the six sites that N has, only three were calculated.", "VASP then ran HSE06 on four of the defect's structures and on the perfect cell, with the atoms held. Those are the states that were stable in r²SCAN or might become so, and the hybrid hasn't tested any other charge. The valence-band top is the perfect cell's highest level, moved by r²SCAN's step from its k-point to the true top, and the gap of 4.4 eV is HSE06's by our DFT code. The 4f electrons of Ho are held in the core, so any band edge, level or trapping that they would bring is left out.", "As the Fermi level rises through the gap, the defect's charge goes from +1 to 0, then −1. (+1/0) lies 0.30 eV above the valence-band top and 4.12 eV below the conduction-band bottom. (0/−1) lies 1.49 eV above the valence-band top and 2.93 eV below the conduction-band bottom.", "Counting from the valence-band top, the study from r²SCAN's energies, in the same gap, has (+1/0) at 0.49 eV; (0/−1) at 1.62 eV.", "At a charge of −1, it has 2 Si at 1.77 Å and 1 Ho at 2.30 Å, where N had 2 Si at 1.72 Å and 1 Ho at 2.33 Å, and lies 0.3 Å off the site. At a charge of 0, with one unpaired electron and 55% of the atoms' spin on one C, it has 2 Si at 1.80 Å and 1 Ho at 2.40 Å, where N had 2 Si at 1.72 Å and 1 Ho at 2.33 Å. At a charge of +1, it has 2 Si at 1.81 Å and 1 Ho at 2.44 Å, where N had 2 Si at 1.72 Å and 1 Ho at 2.33 Å.", "HSE06 often makes so wide a gap too narrow, by a few tenths of an eV or, in the widest, by over 2 eV, so levels may lie further from one edge or both than is given, and one just inside the true gap may be missed."], "on_the_method": {"known_error": "This sort of defect wasn't checked systematically, but donors' levels deeper than 0.1 eV were 0.3 eV from measured ones on average, and anion vacancies' 0.5 eV."}}, "run_times": {"this_property": ["Our DFT code, r²SCAN single point (52 atoms, 16 k-points): 12 s on 16 vCPUs (Intel Xeon).", "Our DFT code, HSE06 single point with band energies (52 atoms, 8 k-points, bands at 2 k-points): 5.1 min on 16 vCPUs (Intel Xeon).", "Our DFT code, r²SCAN single point with band energies (52 atoms, 45 k-points, bands at 4 k-points): 22 s on 16 vCPUs (Intel Xeon).", "Our DFT code, r²SCAN DFPT Γ-point phonons, permittivity and Born charges with their ground state (52 atoms, 16 k-points, 72-point k-mesh for the field's response in a reduced basis): 91 min on 16 vCPUs (Intel Xeon).", "pydefect, finite-size charge corrections, 24 runs: 1 to 4 s each on 4 vCPUs (AMD EPYC), summing to 62 s.", "Its runs, timed or not, include those on the perfect crystal, and the semilocal search for the defect's structures."]}}